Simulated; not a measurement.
{"formula": "BaPt2Zn2", "space_group": "I4/mmm", "property": "electric field gradients and quadrupole couplings", "method": {"name": "r²SCAN", "program": "dft", "known_error": "These runs use's own PAW data, which differ from the ground state's."}, "notes": ["The gradients are for atoms at rest. Vzz is the tensor's principal value of largest size. A coupling is the size of eQVzz/h, for the isotope's tabulated quadrupole moment Q (Stone, IAEA, INDC(NDS)-0833, 2021).", "Spin–orbit coupling is left out, which can move the gradients at and beside Pt. In our tests it moved some heavy elements' by next to nothing, and Bi's in Bi₂Se₃ by over half.", "We haven't compared a gradient at Pt with measurement, so the known error doesn't cover it."], "caution": "Some of these results are doubtful; see the notes after them.", "values": {"sites": {"Ba": {"Vzz_1e21_V_per_m2": 3.91, "asymmetry": 0.0, "isotope": "137Ba", "quadrupole_coupling_size_MHz": 22.3, "highest_NQR_line_MHz": 11.2}, "Pt": {"Vzz_1e21_V_per_m2": -17.9, "asymmetry": 0.0, "Vzz_axis": "along c (towards a neighbouring Pt)"}, "Zn": {"Vzz_1e21_V_per_m2": 2.23, "asymmetry": 0.0, "isotope": "67Zn", "quadrupole_coupling_size_MHz": 6.58, "highest_NQR_line_MHz": 1.97}}}, "structure": {"cell": {"a": 4.357, "c": 11.008}, "sites": [["Ba", "2a", 0, 0, 0], ["Pt", "4e", 0, 0, 0.3763], ["Zn", "4d", 0, 0.5, 0.25]], "relaxed_in": "r²SCAN", "starting_structure": "a calculated one from the Open Quantum Materials Database"}, "ground_state": {"method": "r²SCAN", "program": "dft", "energy_above_hull_meV_per_atom": 27, "magnetic_order": "none"}, "notes_on_the_results": {"notes": ["By Löwdin's projections in the DFT code, Pt's d orbitals hold 9.31 electrons, and dxy + dx²−y² − (dxz + dyz)/2 − dz² is +0.03, with z along the axis of Vzz. These counts move charge from anions to cations, so they compare only between sites with like neighbours, and to about 0.03 electron. A positive imbalance makes Vzz more positive, but uneven p orbitals, which aren't counted, often outweigh it.", "The gradient at Pt is what is left of large parts that cancel.", "At Ba and Zn, a coarser mesh of k-points may change the gradient by up to a quarter, or by 0.04 × 10²¹ V/m² where it is small."]}, "run_times": {"this_property": ["r²SCAN single point with electric field gradients (5 atoms, 4,000 k-points): 82 s on 4 vCPUs (Intel Xeon).", "r²SCAN single point with electric field gradients on a coarser k-mesh as a check (5 atoms, 1,944 k-points): 26 s on 4 vCPUs (Intel Xeon).", "r²SCAN single point (5 atoms, 864 k-points): 14 s on 4 vCPUs (AMD EPYC).", "Together these used 8.1 vCPU-minutes."]}}